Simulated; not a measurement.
{"conductor": "Cu (fcc)", "boundary": "Σ9 (114)[1-10] symmetric tilt boundary", "disorientation_deg": 38.9, "guest": "Ru", "series": ["The resistance that guests add to the Σ9 (114)[1-10] symmetric tilt boundary of Cu (fcc)", "The resistance that Ru adds to conductors' grain boundaries"], "method": "Landauer transmission at zero bias between two semi-infinite perfect crystals, from plane-wave PAW DFT in our DFT code, in r²SCAN, PBEsol and LAK (the meta-GGA of Lebeda, Aschebrock and Kümmel), all on one structure. The junction's potential comes from a slab of 128 atoms, with about 15 Å or more of each crystal, k-points that span 38 Å or more, a Gaussian smearing of 0.1 eV and no search for lower electronic states. Each crystal's potential comes from a bulk run of its own. The plane waves fade out smoothly around 450 eV in r²SCAN, 360 eV in PBEsol and 570 eV in LAK. The conductance per area, G, is averaged over the electrons' energies at 300 K, with the atoms at rest, and is summed over 1,097 inequivalent k-points in r²SCAN, which the program refined. With G₁ and G₂ the perfect crystals' ballistic conductances, the specific resistance is 1/G − (1/G₁ + 1/G₂)/2, a formula that takes the arriving electrons' directions to be randomised. 1 fΩ m² is 10⁻¹⁵ Ω m². Those sizes and methods are of the cell with 3.69 guests per nm². The clean boundary has the same cutoffs, in its own repeat.", "structure_found_by": "The clean boundary is flat, ordered and at 0 K. 12,279 trials on interatomic potentials, ranked by the learned potential PET-MAD, proposed its forms. r²SCAN relaxed the best in a periodic bicrystal, whose boundaries are about 11 Å apart, and this is the lowest that ended soundly, or the simplest that ties with it. It was then set between two perfect crystals at r²SCAN's lattice, which were held at the offset of that bicrystal's grains, and r²SCAN relaxed the 24 Å between them again, in a slab with about 7 Å or more of each. At 0.92 guests per nm², a learned potential proposed the guest's sites, r²SCAN relaxed 6 of them, and the lowest sound one was taken. Each denser cell starts from that site in a smaller repeat, with no new search, so it needn't be the lowest form at its coverage, and whether it would form wasn't calculated. Every cell was relaxed as a bicrystal with guests at one of its two boundaries, whose grains could part and slide, and then between perfect crystals as the clean one was. The guests are an ordered array, and not a random one. The dilute guest had no moment over 0.1 μB, so no cell has spin.", "tests": "On 15 ordered grain boundaries in 11 conductors, 25 Å of each crystal in the slab changed the resistance by at most 0.5%. Relaxing a region about 10 Å thicker around each of those boundaries changed its resistance by at most 2%. As a second code, SIESTA with TBtrans repeated 200 of our smaller ordered boundaries in PBEsol, on the same structures and by the same formula. Of those, 95 had a guest, and 183 were drawn at random. It gave no result on 2 more. Our DFT code's whole resistance differed from SIESTA's by a median 1.3%, and by at most 20%. In seven null tests, in which the guest was the host's own atom in a shaken supercell, the resistance came within 1.5% of the clean boundary's, and our margin for a real change is twice that. Without the refined run, what the guests add in the main method moved by a median 0.2% of the clean boundary's resistance, and by at most 3%, in 51 cells of 19 cases. A null test at copper's coherent twin was then 3.6% off, so without that run the margin is 7% at a boundary that reflects under a tenth.", "lab_check": "We found no usable measurement of what a known amount of an impurity adds to a boundary's resistance. On elemental metals' clean boundaries this method missed its lab check, as in earlier studies, since real polycrystals resisted up to several times as much.", "doubts": ["Some of these results are doubtful; see the notes after them."], "the_dilute_site": {"about": "In r²SCAN, PBEsol and RPBE, on r²SCAN's structures, scaled to each method's lattice, at a fixed length and at 0 K. A negative energy favours the boundary over the guest's lowest site in the bulk. In 20 tests, twice the area moved such an energy by about 0.04 eV on average (3 to 6% of the mean size), and by 0.2 eV at most. The lab check above isn't of these energies.", "sort": "in place of Cu", "distance_from_the_boundary's_plane_A": 2.01, "segregation_energy_eV": {"r²SCAN": -0.22, "PBEsol": -0.22, "RPBE": -0.11}}, "by_coverage": [{"guests_per_nm2": 0.92, "guests'_spacing_along_their_rows_and_between_those_A": [10.1, 10.7], "doubts": ["Some of these results are doubtful; see the notes after them."], "results": {"r²SCAN": {"specific_resistance_fOhm_m2": 0.248, "conductance_per_fOhm_m2": 0.8844, "perfect_crystal's_ballistic_conductance_per_fOhm_m2": 1.13, "percent_of_channels_reflected": 21.9, "program's_estimate_of_the_k_sum's_error_in_the_conductance_percent": 0.3}, "PBEsol": {"specific_resistance_fOhm_m2": 0.248, "conductance_per_fOhm_m2": 0.8857, "perfect_crystal's_ballistic_conductance_per_fOhm_m2": 1.14, "percent_of_channels_reflected": 22.0, "program's_estimate_of_the_k_sum's_error_in_the_conductance_percent": 0.3}, "LAK": {"specific_resistance_fOhm_m2": 0.251, "conductance_per_fOhm_m2": 0.88, "perfect_crystal's_ballistic_conductance_per_fOhm_m2": 1.13, "percent_of_channels_reflected": 22.1, "program's_estimate_of_the_k_sum's_error_in_the_conductance_percent": 0.3}}, "clean_boundary's_specific_resistance_fOhm_m2": {"r²SCAN": 0.118, "PBEsol": 0.118, "LAK": 0.122}, "added_resistance_fOhm_m2": {"r²SCAN": 0.13, "PBEsol": 0.131, "LAK": 0.129}, "added_as_percent_of_the_clean": {"r²SCAN": 110, "PBEsol": 111, "LAK": 105}, "agreement": "All 3 methods with a value have it raise the resistance, by 105% to 111%.", "in_r²SCAN": {"guest's_neighbours_within_1.25_times_its_shortest_bonds_A": {"Cu": [2.56, 2.56, 2.65, 2.65, 2.65, 2.65, 2.65, 2.66, 2.66, 2.68, 2.7, 2.7, 2.72]}, "widening_over_the_clean_boundary_A": 0.01, "grains'_slide_from_the_start_A": 0.0, "largest_change_in_a_distance_under_3.5_A_from_the_start_A": 0.03, "guest's_Bader_charge_e": -0.2}, "notes_on_the_results": {"doubts": ["In r²SCAN and PBEsol and LAK this cell or the clean one lacks the second, refined self-consistent run, so their difference is less sure."]}}, {"guests_per_nm2": 3.69, "guests'_spacing_along_their_rows_and_between_those_A": [2.5, 10.7], "doubts": ["Some of these results are doubtful; see the notes after them."], "results": {"r²SCAN": {"specific_resistance_fOhm_m2": 0.388, "conductance_per_fOhm_m2": 0.7872, "perfect_crystal's_ballistic_conductance_per_fOhm_m2": 1.13, "percent_of_channels_reflected": 30.5, "program's_estimate_of_the_k_sum's_error_in_the_conductance_percent": 0.4}, "PBEsol": {"specific_resistance_fOhm_m2": 0.385, "conductance_per_fOhm_m2": 0.79, "perfect_crystal's_ballistic_conductance_per_fOhm_m2": 1.14, "percent_of_channels_reflected": 30.4, "program's_estimate_of_the_k_sum's_error_in_the_conductance_percent": 0.4}, "LAK": {"specific_resistance_fOhm_m2": 0.394, "conductance_per_fOhm_m2": 0.7824, "perfect_crystal's_ballistic_conductance_per_fOhm_m2": 1.13, "percent_of_channels_reflected": 30.8, "program's_estimate_of_the_k_sum's_error_in_the_conductance_percent": 0.4}}, "clean_boundary's_specific_resistance_fOhm_m2": {"r²SCAN": 0.118, "PBEsol": 0.118, "LAK": 0.122}, "added_resistance_fOhm_m2": {"r²SCAN": 0.27, "PBEsol": 0.268, "LAK": 0.271}, "added_as_percent_of_the_clean": {"r²SCAN": 229, "PBEsol": 227, "LAK": 222}, "agreement": "All 3 methods with a value have it raise the resistance, by 222% to 229%.", "in_r²SCAN": {"guest's_neighbours_within_1.25_times_its_shortest_bonds_A": {"Ru": [2.53, 2.53], "Cu": [2.67, 2.67, 2.67, 2.68, 2.68, 2.69, 2.7, 2.7, 2.72, 2.72, 2.74]}, "widening_over_the_clean_boundary_A": 0.07, "grains'_slide_from_the_start_A": 0.0, "largest_change_in_a_distance_under_3.5_A_from_the_start_A": 0.05, "guest's_Bader_charge_e": -0.14}, "notes_on_the_results": {"doubts": ["In r²SCAN and PBEsol and LAK this cell or the clean one lacks the second, refined self-consistent run, so their difference is less sure."]}}], "the_boundary": {"about": "In r²SCAN, for the clean boundary in the periodic bicrystal. A bond joins atoms within 3.05 Å. An atom is disturbed if its neighbours lie, as a root mean square, over a tenth of the shortest bond from their places in either grain. The grains are distorted even in their middles, so the bicrystal's two boundaries interact. ", "lattice_constants_A": [3.576, 3.576, 3.576], "energy_J_m2": 0.664, "excess_volume_A3_per_A2": 0.12, "repeat's_area_A2": 27.1, "the_boundary's_plane_is": "a glide plane", "disturbed_atoms_per_nm2": 51.6, "net_bonds_missing_per_nm2": 7.4, "shortest_distances_A": {"bicrystal": {"Cu–Cu": 2.41}, "bulk": {"Cu–Cu": 2.53}}}, "structure_at_3.69_guests_per_nm2": {"guest's_place_among_the_atoms_between_counted_from_0": 23, "repeat_in_the_plane_A": [[2.5284, 0.0, 0.0], [0.0, 10.727, 0.0]], "lower_crystal": {"fills_the_heights_below_A": -0.376, "vectors_A": [[-2.5284, 0.0, 0.0], [0.0, -10.727, 0.0], [1.2642, -4.1716, 0.4214]], "atoms_A": [["Cu", 1.898, 8.041, 5.735]]}, "atoms_between_A": [["Cu", 1.898, 2.092, -0.167], ["Cu", 0.634, 8.637, 0.247], ["Cu", 1.898, 4.476, 0.688], ["Cu", 0.634, 0.302, 1.082], ["Cu", 1.898, 6.856, 1.52], ["Cu", 0.634, 2.694, 1.94], ["Cu", 1.898, 9.237, 2.335], ["Cu", 0.634, 5.086, 2.804], ["Cu", 1.898, 0.899, 3.174], ["Cu", 0.634, 7.46, 3.629], ["Cu", 1.898, 3.307, 4.047], ["Cu", 0.634, 9.825, 4.423], ["Cu", 1.898, 5.712, 4.936], ["Cu", 0.634, 1.497, 5.247], ["Cu", 1.898, 8.053, 5.757], ["Cu", 0.634, 3.938, 6.141], ["Cu", 1.898, 10.41, 6.489], ["Cu", 0.634, 6.302, 7.121], ["Cu", 1.898, 2.135, 7.29], ["Cu", 0.634, 8.643, 7.903], ["Cu", 1.898, 4.475, 8.28], ["Cu", 0.634, 0.352, 8.493], ["Cu", 0.634, 2.603, 9.382], ["Ru", 1.899, 6.871, 9.456], ["Cu", 1.899, 9.521, 9.921], ["Cu", 0.634, 4.745, 10.482], ["Cu", 0.635, 0.717, 10.928], ["Cu", 0.634, 8.141, 11.479], ["Cu", 1.899, 2.728, 11.572], ["Cu", 1.899, 6.094, 12.086], ["Cu", 1.899, 10.175, 12.57], ["Cu", 0.635, 4.136, 13.093], ["Cu", 0.635, 1.518, 13.565], ["Cu", 1.899, 8.001, 13.64], ["Cu", 1.899, 5.721, 14.497], ["Cu", 0.635, 9.885, 14.721], ["Cu", 1.899, 3.264, 15.084], ["Cu", 0.635, 7.495, 15.71], ["Cu", 1.899, 0.952, 15.871], ["Cu", 0.635, 5.04, 16.5], ["Cu", 1.899, 9.305, 16.843], ["Cu", 0.635, 2.685, 17.229], ["Cu", 1.899, 6.853, 17.742], ["Cu", 0.635, 0.345, 18.053], ["Cu", 1.899, 4.457, 18.568], ["Cu", 0.635, 8.667, 18.936], ["Cu", 1.899, 2.094, 19.361], ["Cu", 0.635, 6.259, 19.816], ["Cu", 1.899, 10.448, 20.182], ["Cu", 0.635, 3.87, 20.656], ["Cu", 1.899, 8.058, 21.046], ["Cu", 0.635, 1.491, 21.471], ["Cu", 1.899, 5.666, 21.905], ["Cu", 0.635, 9.839, 22.3], ["Cu", 1.899, 3.273, 22.743], ["Cu", 0.635, 7.455, 23.155]], "upper_crystal": {"fills_the_heights_above_A": 23.364, "vectors_A": [[2.5284, 0.0, 0.0], [0.0, 10.727, 0.0], [-1.2642, 4.1716, 0.4214]], "atoms_A": [["Cu", 0.635, 2.678, 17.254]]}}, "notes_on_the_results": {"doubts": ["Few or none of the search's random starts led straight to this form, so a lower one may well exist."]}, "run_times": ["r²SCAN relaxation between two leads, in our DFT code (90 atoms): 10 s on one H200.", "r²SCAN relaxation of a bicrystal and its third vector, in our DFT code, 2 runs (216 atoms): 149 to 234 s each on 32 vCPUs (AMD EPYC, Intel Xeon).", "r²SCAN relaxation between two leads, in our DFT code, in which at least one calculation stopped for want of memory: 1,653 s on 32 vCPUs (Intel Xeon).", "r²SCAN relaxation between two leads, in our DFT code (360 atoms): 53 s on one H100.", "r²SCAN transmission in our DFT code, 2 runs (128 to 512 atoms): 85 to 986 s each on one H100.", "PBEsol transmission in our DFT code, 2 runs (128 to 512 atoms): 89 to 906 s each on one H100.", "LAK transmission in our DFT code, 2 runs (128 to 512 atoms): 95 to 2,082 s each on one H100.", "r²SCAN relaxation of a bicrystal and its third vector, in our DFT code, 2 runs (54 atoms): 28 to 58 s each on 16 vCPUs (AMD EPYC).", "r²SCAN relaxation between two leads, in our DFT code (90 atoms): 162 s on 32 vCPUs (AMD EPYC).", "r²SCAN transmission in our DFT code (128 atoms): 1,845 s on 32 vCPUs (AMD EPYC).", "PBEsol transmission in our DFT code (128 atoms): 2,025 s on 32 vCPUs (AMD EPYC).", "LAK transmission in our DFT code (128 atoms): 2,772 s on 32 vCPUs (Intel Xeon)."]}